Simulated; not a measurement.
{"formula": "Tl2IrI2Br4", "space_group": "C2/m", "property": "relaxed structure and formation energy", "method": {"name": "r²SCAN+rVV10", "program": "our DFT code", "known_error": "On layered crystals in our tests, it missed measured formation enthalpies by 0.08 eV per atom and volumes by 1.9% on average. Its competing phases and elements may have used any of our builds. Put on one zero, their energies agreed within 0.13 meV per atom in nine of ten, but about one magnetic run in fifty ended in another state."}, "notes": ["The values with spin–orbit coupling rest on a further run, with no atom moved and the spins started along c. All the others leave it out. In our tests on six compounds, our DFT code and VASP differed by 0.01 eV per atom on average in the coupling's effect on the formation energy.", "The hull is built from a list of measured and predicted phases of these elements, in the same method. Most of those were relaxed by a learned potential and then loosely by DFT, which in a few left the potential's cell as it was.", "In our tests the cohesive energies of 22 transition metals missed by 0.4 eV per atom on average, and a compound carries its elements' errors in proportion.", "Without spin–orbit coupling, which lowers free atoms of Tl, Pb, Bi and Po, the cohesive energy is too high.", "The formation energy is relative to hcp Tl, fcc Ir, solid I₂ and solid Br₂.", "Our list of phases has no other structure of this formula, so none was compared.", "Its gap is called direct or indirect in the zone of the magnetic cell, which is 4 times as large as the crystal's primitive cell and folds its bands.", "Its band edges weren't searched for again with spin–orbit coupling, so its gap with that may be too wide. Its two gaps alone don't show whether spin–orbit coupling has inverted the bands.", "r²SCAN+rVV10 can choose the wrong magnetic order, or give one to a crystal that really has none."], "caution": "Some of these results are doubtful; see the notes after them.", "structure": {"cell": {"a": 11.938, "b": 7.286, "c": 6.504, "beta": 96.29}, "sites": [["Tl", "4i", 0.3717, 0, 0.2473], ["Ir", "2a", 0, 0, 0], ["I", "4i", 0.1131, 0, 0.6759], ["Br", "8j", 0.1252, 0.2463, 0.1672]], "relaxed_in": "r²SCAN+rVV10", "before_relaxation": {"source": "a calculated one from the Alexandria database", "space_group": "C2/m", "cell": {"a": 12.444, "b": 7.472, "c": 6.886, "beta": 97.85}, "sites": [["Tl", "4i", 0.3658, 0, 0.2109], ["Ir", "2a", 0, 0, 0], ["I", "4i", 0.1084, 0, 0.6956], ["Br", "8j", 0.1229, 0.2397, 0.1671]]}}, "values": {"formation_energy_eV_per_atom": -0.53, "energy_above_hull_meV_per_atom": 47, "cohesive_energy_eV_per_atom": 2.88, "band_gap_eV": 0.18, "gap_is_direct": false, "least_direct_gap_eV": 0.31, "density_g_per_cm3": 6.94, "volume_Å3_per_atom": 31.24, "magnetic_order": "antiferromagnetic", "kind_of_order_is_decided_in_this_method": true, "net_moment_μB_per_formula_unit": 0.0, "formation_energy_with_spin_orbit_eV_per_atom": -0.493, "band_gap_with_spin_orbit_eV": 0.15, "dimensions_of_bonding": 2, "is_polar": false, "nearest_neighbours_Å": {"Ir–Br": 2.51, "Ir–I": 2.62, "Tl–Br": 3.27}, "neighbours": {"Tl": "6 Br (2 at 3.27, 2 at 3.44 and 2 at 3.63 Å) and 2 I at 3.68 Å [2 more Br at 4.23 Å]", "Ir": "4 Br at 2.51 Å and 2 I at 2.62 Å [IrBr₄I₂ octahedron]", "I": "1 Ir at 2.62 Å and 2 Tl at 3.68 Å", "Br": "1 Ir at 2.51 Å and 3 Tl (1 at 3.27, 1 at 3.44 and 1 at 3.63 Å)"}, "lowest_mixture_of_other_formulas": [{"formula": "Tl2Br3", "space_group": "C2/c", "share_of_atoms": 0.37, "formation_energy_eV_per_atom": -0.826, "structure_is_from": "the Materials Project"}, {"formula": "Tl2IrBr6", "space_group": "P4/mnc", "share_of_atoms": 0.333, "formation_energy_eV_per_atom": -0.638, "structure_is_by_analogy": true}, {"formula": "IrI3", "space_group": "C2/m", "share_of_atoms": 0.296, "formation_energy_eV_per_atom": -0.197, "structure_is_from": "the Materials Project"}], "energy_above_that_mixture_meV_per_atom": 47}, "notes_on_the_results": {"notes": ["DFT reaches this structure both by itself and after a learned potential has taken the relaxation's first steps. No distortion of lower symmetry was looked for, except any that an order of spins or orbitals brings, so the crystal may be unstable against one.", "Through its 2 I and 6 Br, Tl shares faces with 1 Tl and 2 Ir, edges with 2 Tl and 1 Ir, and corners with 6 Tl. Through its 2 I and 4 Br, Ir shares faces with 4 Tl, and edges with 2 Tl.", "The strongest bonds, judged by their lengths, form layers, and the shortest contact between those is I–I at 3.34 Å.", "In its magnetic order, a distortion strains the crystal by up to 0.3% and shifts atoms by up to 0.02 Å, which is averaged out in the structure that is given.", "In r²SCAN+rVV10, a gap as narrow as this crystal's is often half the real one, or less."]}, "run_times": {"relaxation_and_ground_state": ["The learned potential PET-MAD, first guess at the structure, which DFT may not use (9 atoms): 26 s on 4 vCPUs (Intel Xeon).", "Our DFT code, r²SCAN+rVV10 single point, 5 runs (9 atoms): from 11 s (72 k-points, light settings) to 22 s (72 k-points, spin-polarised, light settings) on 4 vCPUs (Intel Xeon), summing to 87 s.", "Our DFT code, r²SCAN+rVV10 single point, 11 runs (spin-polarised, light settings): from 7 s (9 atoms, 80 k-points) to 44 s (36 atoms, 20 k-points) on 16 vCPUs (Intel Xeon), summing to 3.3 min.", "Our DFT code, r²SCAN+rVV10 relaxation, 10 runs (spin-polarised): from 10 s (9 atoms, 60 k-points, 2 steps) to 3.3 min (36 atoms, 96 k-points, 2 steps) on 16 vCPUs (Intel Xeon), summing to 9.8 min.", "Our DFT code, r²SCAN+rVV10 single point with band energies, 4 runs (36 atoms, spin-polarised): from 44 s (12 k-points, bands at 13 k-points) to 6.4 min (96 k-points, bands at 81 k-points) on 16 vCPUs (Intel Xeon), summing to 12 min.", "Our DFT code, r²SCAN+rVV10+SOC single point with band energies (36 atoms, 12 k-points, bands at 13 k-points): 3.1 min on 16 vCPUs (Intel Xeon).", "Together these used 7.7 vCPU-hours."]}}